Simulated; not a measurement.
{"formula": "Ni2HfSb", "space_group": "P6_3/mmc", "property": "dilute substitutional solute", "of": {"solute": "Sn"}, "method": {"name": "r²SCAN supercell, relaxed in a fixed cell and corrected for its strain", "program": "dft", "known_error": "In pure non-magnetic metals, plain r²SCAN missed 22 measured heats of solution by 0.13 eV on average and up to 0.5, 32 changes of volume by 0.6 Å³ and up to 3.8, with transition metals' the worst, and 18 bindings with a vacancy by 0.07 eV and up to 0.2, and all three heats at saturation were 0.3 to 0.7 eV too high; no compound was checked."}, "notes": ["One atom of Sn took the place of one of Sb or Hf or Ni in a supercell of 64 atoms that repeats every 11.0 Å, and the atoms were relaxed in the fixed cell. Each of three unlike sites was calculated.", "The values leave out spin–orbit coupling."], "caution": "The crystal's structure or ground state is in some doubt; see the notes after the results.", "values": {"replaces": "Sb", "heat_of_solution_from_its_element_eV": -0.28, "chemical_potential_of_the_replaced_atom_for_that_heat_from_its_element_eV": -0.44, "heat_of_solution_at_saturation_eV": 0.15, "change_of_volume_Å3_per_solute_atom": 0.4}, "structure": {"cell": {"a": 4.178, "c": 8.232}, "sites": [["Ni", "4f", "1/3", "2/3", 0.5966], ["Hf", "2c", "1/3", "2/3", 0.25], ["Sb", "2a", 0, 0, 0]], "relaxed_in": "r²SCAN", "starting_structure": "a calculated one from the Materials Project"}, "ground_state": {"method": "r²SCAN", "program": "dft", "energy_above_hull_meV_per_atom": 50, "magnetic_order": "none"}, "notes_on_the_results": {"notes": ["Its heat of solution on Sb is −0.28 eV, counted from grey Sn (space group Fd-3m), so dissolving it gives off heat. By these energies the host lies above a mixture of other phases, and so can't grow in equilibrium. The conditions that those would set stand in for its growth, with a chemical potential, counted from the element at 0 K, of −0.44 eV for Sb. The heat would be 0.78 eV on Hf and 2.75 eV on Ni. At saturation the heat on Sb is 0.15 eV, with chemical potentials, counted from the elements at 0 K, of −0.43 eV for Sn and −0.44 eV for Sb, in equilibrium with solid NiSb from the Materials Project and solid Ni₂SnSb (structure by analogy). That heat depends on how stable solid Ni₂SnSb really is, for which only a predicted structure was used. The higher the heat at saturation, the less dissolves. The host lies 50 meV per atom above its competing phases of other formulas, and is taken as level with them for the chemical potentials, which is a convention: setting them by the host and some of those phases could move a heat by many times that much. r²SCAN puts grey tin about 0.1 eV too low beside the metal, which raises a heat that is counted from it.", "With the Sn on Sb, relaxing moves the nearest atoms: 6 Ni by under 0.01 Å. The Sn stays on the site, and as nearest neighbours has 6 Ni at 2.54 Å. By the cell's stress and the host's bulk modulus, each atom of Sn would swell the crystal by 0.4 Å³, or 2% of a mean atom's volume. This state has no moments, and no run started with one on the solute.", "On Hf the Sn would change the volume by +3.2 Å³, and has 8 Ni at 2.68 to 2.83 Å and 6 Sb at 3.26 Å. On Ni it would change the volume by +17.1 Å³, and has 4 Ni at 2.44 to 2.82 Å, 3 Sb at 2.85 Å and 4 Hf at 2.90 to 3.02 Å.", "No site between the atoms was calculated. Each cell was relaxed again after the Sn had been pushed 0.3 Å off its place, so that no symmetry could hold it. That gained no more than 0.02 eV. A lower form may still have been missed. Zero-point motion and the entropy of vibrations are left out.", "The remaining notes are on the crystal's structure and ground state.", "Learned potentials relaxed some other structures of this formula and put them higher, and DFT didn't calculate them, so one may still be lower."]}, "run_times": {"this_property": ["Choice of a supercell: 3 s on 16 vCPUs (Intel Xeon).", "r²SCAN single point, 3 runs (8 atoms, 1,152 k-points): 28 to 42 s each on 4 vCPUs, summing to 99 s.", "r²SCAN single point, 6 runs (64 atoms): from 61 s (16 k-points, spin-polarised) to 4.6 min (144 k-points) on 16 vCPUs (AMD EPYC), summing to 14 min.", "r²SCAN relaxation in a fixed cell, 9 runs (64 atoms, 16 k-points): from 44 s (4 steps) to 2.0 min (5 steps) on 16 vCPUs (AMD EPYC), summing to 13 min.", "Together these used 7.3 vCPU-hours.", "Its runs, timed or not, include those on the perfect crystal, but not any shared ones behind its elements' energies and its competing phases."]}}